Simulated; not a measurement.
{"formula": "TlBi2InO6", "space_group": "R3", "property": "electric field gradients and quadrupole couplings", "method": {"name": "r²SCAN", "program": "dft", "known_error": "In our tests on 74 crystals, 83 quadrupole couplings of various elements lay typically 10% from the measured ones, and within 25% four times in five, though small ones can be far off."}, "notes": ["The gradients are for atoms at rest. Vzz is the tensor's principal value of largest size. A coupling is the size of eQVzz/h, for the isotope's tabulated quadrupole moment Q (Stone, IAEA, INDC(NDS)-0833, 2021, and for Bi arXiv:2503.19488). A site's number counts its element's sites in the structure's order. The gradients are calculated with harder PAW data than usual, which can change the gradients at elements other than Bi by about a tenth.", "Spin–orbit coupling is left out, which can move the gradients at and beside Tl, Bi and In. In our tests it moved some heavy elements' by next to nothing, and Bi's in Bi₂Se₃ by over half.", "The remaining notes are on the crystal's structure and ground state.", "The gap in r²SCAN is typically 20 to 30% too narrow, by our tests."], "caution": "Some of these results are doubtful; see the notes after them.", "structure": {"cell": {"a": 5.945, "c": 14.745}, "sites": [["Tl", "3a", 0, 0, 0], ["Bi", "3a", 0, 0, 0.22], ["Bi", "3a", 0, 0, 0.7241], ["In", "3a", 0, 0, 0.5068], ["O", "9b", 0.0315, 0.613, 0.7839], ["O", "9b", 0.0403, 0.2844, 0.6158]], "relaxed_in": "r²SCAN", "starting_structure": "a calculated one from the Alexandria database"}, "values": {"sites": {"Tl": {"Vzz_1e21_V_per_m2": 21.6, "asymmetry": 0.0}, "Bi1": {"Vzz_1e21_V_per_m2": -34.2, "asymmetry": 0.0, "Vzz_axis": "along c", "isotope": "209Bi", "quadrupole_coupling_size_MHz": 349, "highest_NQR_line_MHz": 58.2}, "Bi2": {"Vzz_1e21_V_per_m2": -37.9, "asymmetry": 0.0, "Vzz_axis": "along c", "isotope": "209Bi", "quadrupole_coupling_size_MHz": 387, "highest_NQR_line_MHz": 64.5}, "In": {"Vzz_1e21_V_per_m2": 6.45, "asymmetry": 0.0, "isotope": "115In", "quadrupole_coupling_size_MHz": 120, "highest_NQR_line_MHz": 20.1}, "O1": {"Vzz_1e21_V_per_m2": -4.46, "asymmetry": 0.53, "isotope": "17O", "quadrupole_coupling_size_MHz": 2.76, "highest_NQR_line_MHz": 0.789}, "O2": {"Vzz_1e21_V_per_m2": -5.75, "asymmetry": 0.81, "isotope": "17O", "quadrupole_coupling_size_MHz": 3.56, "highest_NQR_line_MHz": 0.971}}}, "ground_state": {"method": "r²SCAN", "program": "dft", "energy_above_hull_meV_per_atom": 35, "magnetic_order": "none"}, "notes_on_the_results": {"notes": ["By Löwdin's projections, Bi1's p orbital along the axis of Vzz holds 0.61 electrons, and the two across it 0.52 each on average; Bi2's p orbital along the axis of Vzz holds 0.61 electrons, and the two across it 0.51 each on average. These counts move charge from anions to cations, so they compare only between sites with like neighbours, and to about 0.03 electron. In our tests an imbalance of under 0.2 electron followed the gradient poorly.", "Where the asymmetry is near 1, Vzz's sign and axis say little."]}, "run_times": {"this_property": ["r²SCAN single point with electric field gradients (10 atoms, 320 k-points, 800 eV cutoff): 57 s on 4 vCPUs (Intel Xeon).", "r²SCAN single point (10 atoms, 320 k-points): 31 s on 4 vCPUs (Intel Xeon).", "Together these used 5.9 vCPU-minutes."]}}